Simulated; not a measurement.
{"material": "amorphous GaLaO₃ on monolayer WSe₂", "family": "amorphous insulators on monolayer channels", "design": {"channel": "WSe2", "host": "Ga", "guest": "La", "share": 0.5, "nitrogen": 0}, "what": "one periodic stack of amorphous GaLaO₃ and monolayer WSe₂, with two interfaces", "formula": "Ga25La25W12H8O79Se24", "method": "A stack is periodic, with one perfect trigonal prismatic sheet of 12 formula units between the two faces of a film of the insulator. The film was melted and quenched alone by the learned potential PET-MAD, with every mass set to 25 u, and four hydrogens on each face, which extra anions balance (two H₂O in an oxide). Restraints kept it within 21 Å, the anions apart, and each hydrogen on an anion near its face. That potential, with D3's dispersion, laid the sheet on the film and set the stack's height. Then r²SCAN+rVV10 relaxed its atoms for up to about eight steps at Γ, and r²SCAN at one other k-point lined up the sheet and the film's middle by the potentials at their atoms. The insulator's edges are medians over 6 cells of the glass alone, which PET-MAD quenched and r²SCAN relaxed. They are from PBE0 with 1/ε∞ of exact exchange, in one snapshot of PET-MAD's zero-point and 300 K vibrations. The sheet is cut from the 2H crystal, as r²SCAN+rVV10 relaxes that. Its edges are the free sheet's in HSE06, each moved as spin–orbit coupling moves r²SCAN's. The code is our DFT code, but for the crystal, the spin–orbit shifts and the glass's ε∞, which are VASP's.", "check_against_measurements": {"summary": "This method failed its check, against 20 barriers for holes by photoemission on MoS₂ and WS₂ of one or more layers. A change of insulator was 1.31 eV off (root mean square), where 0.5 was allowed and predicting no change gives 1.28. The values were 1.0 eV off, and the worst, one each of TiO₂ and ZnO, 2.5 eV. Three changes of channel on silica were 0.95 eV off, against 0.57. Six conduction edges by internal photoemission were from 0.4 eV too low to 1.4 eV too high. These figures are from before hydrogen was tethered to the anions in the melt. The channel's gap, which the barrier for electrons subtracts, is unchecked, as are the density, the permittivity and the bonds.", "properties": {}}, "caveats": ["The barriers rest on the dipoles of the film's faces, which the potential and the assumed amount of hydrogen set, and the standard errors leave that out. The potential feels no long-range field, and nothing keeps a film unpolarised. So a stack's barriers are for the film's middle, between faces whose own can differ by 2 eV. An insulator that is grown on a sheet may meet it quite differently, and its screening of the sheet's gap isn't included.", "A stack has a gap if r²SCAN gives it over 0.3 eV at its one k-point. The others are averaged in, and the mean is unsound if they are the majority.", "By our own rule, a cell is partly crystallised if its cations' strongest Bragg peak is over half a perfect crystal's. Glassy ones have 0.15 to 0.4 of it, and some lie between.", "The hybrid's gaps of these glasses can miss those of real films by about 2 eV either way. Silica's is 9.9 eV against a measured 8.9 (Afanas'ev and Stesmans, 2000).", "The quick quench leaves defects in some films, such as molecules of water, or silicon with under four anions."], "this_stack": {"electron_barrier_ev": 2.667, "hole_barrier_ev": 0.847, "r2scan_gap_at_one_k_point_ev": 1.535}, "mean_of_all_stacks": {"electron_barrier_ev": 1.962, "hole_barrier_ev": 1.552, "percent_with_a_gap": 100.0}, "partly_crystallised": false, "strongest_bragg_peak_of_the_cations": 0.176, "closest_pair_across_without_hydrogen": {"atoms": "Se–O", "angstrom": 3.0}, "hydrogens_on_no_anion": 0, "oxygens_with_two_or_more_hydrogens": 0, "quench_ps": 15.0, "structure_from_learned_potential": {"lattice_angstrom": [[11.424, 0.0, 0.0], [-5.712, 9.894, 0.0], [0.0, 0.0, 27.098]], "sites_fractional": [["W", 0.1685, 0.6672, 0.0563], ["Se", 0.8326, 0.3338, 0.9947], ["Se", 0.8355, 0.332, 0.1166], ["W", 0.3322, 0.9983, 0.057], ["Se", 0.0002, 0.6661, 0.9962], ["Se", 0.0004, 0.6666, 0.1177], ["W", 0.1693, 0.1673, 0.055], ["Se", 0.8332, 0.8324, 0.9952], ["Se", 0.8324, 0.834, 0.117], ["W", 0.334, 0.5008, 0.055], ["Se", 0.0008, 0.1673, 0.9942], ["Se", 0.0012, 0.1669, 0.1141], ["W", 0.4999, 0.8331, 0.0556], ["Se", 0.1683, 0.5027, 0.9932], ["Se", 0.1675, 0.4994, 0.117], ["W", 0.4991, 0.3334, 0.0567], ["Se", 0.1674, 0.9987, 0.9947], ["Se", 0.1664, 0.0013, 0.1179], ["W", 0.6658, 0.6661, 0.0557], ["Se", 0.3353, 0.3341, 0.994], ["Se", 0.3323, 0.3341, 0.1172], ["W", 0.8319, 0.9995, 0.055], ["Se", 0.5014, 0.6674, 0.9934], ["Se", 0.4996, 0.6664, 0.1169], ["W", 0.6665, 0.1658, 0.0562], ["Se", 0.3333, 0.8339, 0.9947], ["Se", 0.3341, 0.8325, 0.1179], ["W", 0.833, 0.4994, 0.0566], ["Se", 0.4973, 0.1655, 0.9967], ["Se", 0.5005, 0.1667, 0.118], ["W", 0.0006, 0.8341, 0.0566], ["Se", 0.6661, 0.498, 0.9952], ["Se", 0.6665, 0.5006, 0.1176], ["W", 0.0023, 0.3361, 0.0546], ["Se", 0.6656, 0.0005, 0.9937], ["Se", 0.6671, 0.9995, 0.1173], ["O", 0.4694, 0.766, 0.5652], ["O", 0.8913, 0.2222, 0.8126], ["La", 0.5355, 0.3355, 0.7422], ["O", 0.9829, 0.5208, 0.4326], ["O", 0.9699, 0.0543, 0.4068], ["O", 0.7477, 0.9334, 0.5244], ["O", 0.9732, 0.5569, 0.3334], ["Ga", 0.5499, 0.4003, 0.6204], ["Ga", 0.3513, 0.6441, 0.7479], ["O", 0.1941, 0.8183, 0.8595], ["La", 0.3332, 0.8664, 0.3265], ["O", 0.9925, 0.782, 0.4327], ["O", 0.4224, 0.1229, 0.7007], ["O", 0.5011, 0.7264, 0.4585], ["La", 0.3743, 0.4992, 0.353], ["O", 0.6904, 0.3017, 0.7956], ["Ga", 0.2542, 0.3501, 0.5869], ["Ga", 0.0212, 0.3579, 0.5562], ["O", 0.6872, 0.0786, 0.7342], ["O", 0.7421, 0.6643, 0.8865], ["O", 0.0383, 0.965, 0.521], ["La", 0.5275, 0.6632, 0.649], ["O", 0.1751, 0.9089, 0.2895], ["O", 0.8786, 0.7151, 0.2371], ["La", 0.4904, 0.1377, 0.5244], ["O", 0.9754, 0.6905, 0.5464], ["O", 0.261, 0.0866, 0.454], ["O", 0.9142, 0.7578, 0.3399], ["La", 0.1627, 0.6699, 0.5938], ["Ga", 0.6144, 0.1728, 0.3701], ["La", 0.6791, 0.9592, 0.4408], ["Ga", 0.1763, 0.6238, 0.432], ["O", 0.7207, 0.8708, 0.3591], ["Ga", 0.8437, 0.4186, 0.636], ["Ga", 0.3879, 0.2332, 0.419], ["Ga", 0.3906, 0.2366, 0.3105], ["O", 0.0093, 0.5405, 0.6674], ["O", 0.9866, 0.022, 0.8838], ["O", 0.6769, 0.9354, 0.6382], ["La", 0.9923, 0.3761, 0.3557], ["La", 0.9731, 0.802, 0.8911], ["La", 0.8829, 0.3404, 0.7386], ["Ga", 0.5896, 0.8738, 0.3228], ["O", 0.4279, 0.7156, 0.3249], ["O", 0.7402, 0.3705, 0.2283], ["O", 0.8491, 0.2575, 0.6467], ["La", 0.081, 0.1579, 0.4874], ["La", 0.5955, 0.1131, 0.6588], ["O", 0.9783, 0.5769, 0.7717], ["La", 0.2541, 0.0359, 0.6392], ["O", 0.64, 0.2158, 0.8935], ["O", 0.2301, 0.6819, 0.4975], ["La", 0.6712, 0.1051, 0.8255], ["O", 0.5104, 0.4163, 0.3072], ["O", 0.5364, 0.7528, 0.7339], ["O", 0.4754, 0.4183, 0.436], ["Ga", 0.6554, 0.4456, 0.447], ["La", 0.9357, 0.1155, 0.6483], ["O", 0.9813, 0.3089, 0.4908], ["O", 0.3493, 0.5707, 0.8099], ["O", 0.2922, 0.9449, 0.5648], ["O", 0.2845, 0.2249, 0.3661], ["O", 0.5528, 0.2401, 0.4237], ["O", 0.5342, 0.4681, 0.6795], ["La", 0.1212, 0.5974, 0.837], ["Ga", 0.4163, 0.787, 0.5014], ["O", 0.7284, 0.4632, 0.5992], ["Ga", 0.935, 0.6387, 0.3891], ["O", 0.6189, 0.0892, 0.5719], ["O", 0.0367, 0.2104, 0.5726], ["O", 0.1728, 0.3623, 0.3107], ["O", 0.6942, 0.5693, 0.5044], ["La", 0.1568, 0.8614, 0.4931], ["O", 0.7338, 0.2832, 0.321], ["Ga", 0.103, 0.6906, 0.7093], ["O", 0.7818, 0.2113, 0.414], ["Ga", 0.8834, 0.017, 0.3467], ["La", 0.7076, 0.4428, 0.8635], ["O", 0.7174, 0.5799, 0.7812], ["La", 0.7578, 0.174, 0.2511], ["O", 0.2224, 0.257, 0.6461], ["Ga", 0.6902, 0.9207, 0.7385], ["O", 0.9424, 0.579, 0.8753], ["O", 0.993, 0.2052, 0.2258], ["La", 0.1076, 0.9626, 0.38], ["O", 0.3015, 0.3064, 0.7573], ["O", 0.723, 0.9257, 0.8081], ["La", 0.4648, 0.5376, 0.505], ["Ga", 0.3314, 0.3979, 0.816], ["O", 0.4419, 0.1153, 0.3304], ["Ga", 0.2233, 0.3435, 0.7046], ["O", 0.4666, 0.2218, 0.6018], ["La", 0.8518, 0.8088, 0.5561], ["O", 0.98, 0.7617, 0.7134], ["O", 0.5583, 0.9852, 0.3709], ["O", 0.0034, 0.0091, 0.3006], ["O", 0.0062, 0.9472, 0.6306], ["Ga", 0.9948, 0.8373, 0.2822], ["Ga", 0.6335, 0.9371, 0.5721], ["Ga", 0.8983, 0.6869, 0.7733], ["O", 0.2844, 0.3148, 0.5225], ["O", 0.5982, 0.966, 0.2676], ["O", 0.7479, 0.7208, 0.6357], ["Ga", 0.0908, 0.1985, 0.2798], ["O", 0.2203, 0.7854, 0.3998], ["O", 0.4952, 0.4289, 0.8371], ["O", 0.7493, 0.5172, 0.3915], ["O", 0.172, 0.2933, 0.8503], ["La", 0.7495, 0.5, 0.3013], ["O", 0.216, 0.8088, 0.6603], ["O", 0.7117, 0.3468, 0.6896], ["O", 0.2324, 0.7037, 0.7574], ["O", 0.0404, 0.248, 0.7225], ["O", 0.95, 0.8393, 0.811], ["Ga", 0.8642, 0.3472, 0.4596], ["O", 0.4934, 0.9623, 0.4818], ["Ga", 0.8204, 0.52, 0.5391], ["Ga", 0.8894, 0.8246, 0.6761], ["O", 0.2097, 0.5006, 0.403], ["O", 0.7395, 0.3744, 0.4933], ["O", 0.9363, 0.4523, 0.5713], ["O", 0.2504, 0.1774, 0.2616], ["La", 0.979, 0.0808, 0.7987], ["O", 0.1982, 0.4794, 0.5793], ["O", 0.8525, 0.9344, 0.7186], ["O", 0.4569, 0.4815, 0.5894], ["O", 0.8983, 0.1633, 0.314], ["La", 0.626, 0.6861, 0.8259], ["O", 0.3033, 0.5285, 0.6952], ["H", 0.2173, 0.0796, 0.2616], ["H", 0.0379, 0.223, 0.1943], ["H", 0.9145, 0.7179, 0.2047], ["H", 0.7423, 0.4056, 0.1958], ["H", 0.1841, 0.255, 0.8802], ["H", 0.611, 0.1835, 0.9266], ["H", 0.9836, 0.0758, 0.9106], ["H", 0.2333, 0.8794, 0.8321]]}, "structure_after_r2scan": {"lattice_angstrom": [[11.424, 0.0, 0.0], [-5.712, 9.894, 0.0], [0.0, 0.0, 27.098]], "sites_fractional": [["W", 0.1272, 0.619, 0.0598], ["Se", 0.7933, 0.285, 0.9979], ["Se", 0.7928, 0.2831, 0.1209], ["W", 0.2919, 0.9497, 0.0605], ["Se", 0.9591, 0.6182, 0.9988], ["Se", 0.9596, 0.6184, 0.1211], ["W", 0.1262, 0.1188, 0.0597], ["Se", 0.7929, 0.7855, 0.9976], ["Se", 0.7907, 0.7849, 0.1212], ["W", 0.293, 0.4514, 0.0592], ["Se", 0.9595, 0.119, 0.998], ["Se", 0.9575, 0.1159, 0.1206], ["W", 0.4591, 0.7848, 0.0593], ["Se", 0.1262, 0.4522, 0.9976], ["Se", 0.127, 0.4519, 0.1209], ["W", 0.459, 0.2853, 0.0598], ["Se", 0.1269, 0.952, 0.9988], ["Se", 0.1256, 0.9521, 0.122], ["W", 0.6265, 0.618, 0.0589], ["Se", 0.2926, 0.2846, 0.9976], ["Se", 0.2924, 0.2854, 0.1215], ["W", 0.7917, 0.9509, 0.059], ["Se", 0.4595, 0.6182, 0.9974], ["Se", 0.46, 0.618, 0.1207], ["W", 0.6261, 0.1177, 0.0594], ["Se", 0.2923, 0.7848, 0.9978], ["Se", 0.2935, 0.7841, 0.1219], ["W", 0.7915, 0.4505, 0.0598], ["Se", 0.4571, 0.1167, 0.9992], ["Se", 0.4597, 0.1184, 0.1216], ["W", 0.9585, 0.7857, 0.0602], ["Se", 0.6258, 0.4504, 0.9975], ["Se", 0.6254, 0.4521, 0.1214], ["W", 0.9598, 0.2851, 0.0595], ["Se", 0.6252, 0.9515, 0.9973], ["Se", 0.6259, 0.9509, 0.1211], ["O", 0.49, 0.7787, 0.5624], ["O", 0.8975, 0.2284, 0.8137], ["La", 0.5397, 0.3403, 0.7396], ["O", 0.9939, 0.5363, 0.4339], ["O", 0.9748, 0.0684, 0.4048], ["O", 0.7654, 0.9494, 0.5209], ["O", 0.9878, 0.5737, 0.3346], ["Ga", 0.5598, 0.411, 0.6187], ["Ga", 0.3596, 0.6544, 0.7468], ["O", 0.1943, 0.8178, 0.8642], ["La", 0.3414, 0.8809, 0.3304], ["O", 0.0008, 0.8025, 0.4314], ["O", 0.4302, 0.1314, 0.6972], ["O", 0.511, 0.7385, 0.4554], ["La", 0.3881, 0.5194, 0.352], ["O", 0.6934, 0.304, 0.7944], ["Ga", 0.2639, 0.3612, 0.5857], ["Ga", 0.0292, 0.3674, 0.5556], ["O", 0.6985, 0.0887, 0.7329], ["O", 0.7391, 0.6619, 0.8876], ["O", 0.0541, 0.9786, 0.5234], ["La", 0.5375, 0.6736, 0.6472], ["O", 0.1879, 0.9261, 0.29], ["O", 0.8981, 0.7359, 0.2338], ["La", 0.5068, 0.1516, 0.5221], ["O", 0.9855, 0.7013, 0.5445], ["O", 0.2682, 0.0992, 0.4518], ["O", 0.9227, 0.7703, 0.3374], ["La", 0.171, 0.6785, 0.5916], ["Ga", 0.6262, 0.1903, 0.3698], ["La", 0.692, 0.9684, 0.437], ["Ga", 0.1863, 0.6347, 0.4338], ["O", 0.7309, 0.887, 0.3539], ["Ga", 0.8531, 0.4295, 0.6347], ["Ga", 0.3968, 0.2488, 0.4184], ["Ga", 0.4029, 0.2548, 0.3108], ["O", 0.0173, 0.5486, 0.6671], ["O", 0.0053, 0.0292, 0.8837], ["O", 0.6915, 0.9474, 0.6364], ["La", 0.0069, 0.3948, 0.3562], ["La", 0.9707, 0.7981, 0.8901], ["La", 0.8885, 0.3453, 0.7368], ["Ga", 0.6021, 0.894, 0.317], ["O", 0.439, 0.7368, 0.3211], ["O", 0.7876, 0.4113, 0.2265], ["O", 0.8598, 0.2685, 0.6457], ["La", 0.086, 0.1662, 0.4877], ["La", 0.6066, 0.1232, 0.6563], ["O", 0.9795, 0.5767, 0.7717], ["La", 0.2638, 0.046, 0.635], ["O", 0.6251, 0.2128, 0.8948], ["O", 0.2455, 0.6966, 0.4982], ["La", 0.676, 0.1121, 0.8246], ["O", 0.5242, 0.4347, 0.3069], ["O", 0.5451, 0.763, 0.7324], ["O", 0.4862, 0.4341, 0.4345], ["Ga", 0.6655, 0.4597, 0.4463], ["La", 0.9474, 0.1258, 0.648], ["O", 0.9895, 0.3192, 0.49], ["O", 0.3588, 0.582, 0.8091], ["O", 0.3074, 0.9561, 0.5623], ["O", 0.2944, 0.244, 0.3653], ["O", 0.5622, 0.2554, 0.4235], ["O", 0.5415, 0.4764, 0.678], ["La", 0.1233, 0.5992, 0.8346], ["Ga", 0.4322, 0.8031, 0.4998], ["O", 0.7389, 0.4761, 0.5983], ["Ga", 0.9484, 0.657, 0.3895], ["O", 0.6351, 0.1018, 0.5696], ["O", 0.0451, 0.2204, 0.5722], ["O", 0.1899, 0.3849, 0.3093], ["O", 0.7035, 0.5819, 0.5037], ["La", 0.1686, 0.874, 0.4917], ["O", 0.742, 0.3002, 0.3194], ["Ga", 0.1123, 0.7012, 0.7069], ["O", 0.7927, 0.2276, 0.4118], ["Ga", 0.8943, 0.0333, 0.3434], ["La", 0.7054, 0.4427, 0.8617], ["O", 0.7191, 0.577, 0.7798], ["La", 0.7795, 0.2011, 0.2508], ["O", 0.2304, 0.2667, 0.6451], ["Ga", 0.6999, 0.9302, 0.7375], ["O", 0.9428, 0.5776, 0.8761], ["O", 0.0241, 0.2397, 0.2218], ["La", 0.1174, 0.9821, 0.3789], ["O", 0.3093, 0.3157, 0.7567], ["O", 0.7283, 0.9337, 0.8077], ["La", 0.4739, 0.5512, 0.5038], ["Ga", 0.3379, 0.4076, 0.8153], ["O", 0.4517, 0.1327, 0.3318], ["Ga", 0.2325, 0.3532, 0.7036], ["O", 0.478, 0.2335, 0.599], ["La", 0.8627, 0.8197, 0.5555], ["O", 0.9876, 0.768, 0.7137], ["O", 0.5732, 0.0033, 0.3665], ["O", 0.015, 0.026, 0.2975], ["O", 0.0169, 0.9571, 0.6313], ["Ga", 0.0082, 0.8551, 0.281], ["Ga", 0.6526, 0.9515, 0.5698], ["Ga", 0.9, 0.6854, 0.7716], ["O", 0.2916, 0.3282, 0.5205], ["O", 0.6276, 0.9877, 0.2608], ["O", 0.7582, 0.7307, 0.6353], ["Ga", 0.1059, 0.2195, 0.279], ["O", 0.2279, 0.7967, 0.4022], ["O", 0.4989, 0.4349, 0.8375], ["O", 0.7627, 0.533, 0.3914], ["O", 0.1782, 0.3066, 0.85], ["La", 0.7642, 0.5205, 0.3017], ["O", 0.2238, 0.8188, 0.6581], ["O", 0.7188, 0.3548, 0.6877], ["O", 0.2372, 0.7107, 0.7561], ["O", 0.0496, 0.2566, 0.723], ["O", 0.9394, 0.8318, 0.8115], ["Ga", 0.8735, 0.3597, 0.4592], ["O", 0.5087, 0.9767, 0.4785], ["Ga", 0.8295, 0.531, 0.5381], ["Ga", 0.8991, 0.8335, 0.6759], ["O", 0.2213, 0.5147, 0.4032], ["O", 0.7481, 0.3856, 0.4926], ["O", 0.9456, 0.4634, 0.5702], ["O", 0.2651, 0.1964, 0.261], ["La", 0.9853, 0.0914, 0.7983], ["O", 0.2066, 0.4896, 0.579], ["O", 0.8623, 0.9425, 0.7191], ["O", 0.4655, 0.4915, 0.5881], ["O", 0.9203, 0.1854, 0.3113], ["La", 0.6361, 0.6931, 0.8223], ["O", 0.3126, 0.5384, 0.6943], ["H", 0.2311, 0.0983, 0.2613], ["H", 0.0901, 0.3086, 0.2004], ["H", 0.9456, 0.7318, 0.2051], ["H", 0.8242, 0.471, 0.1987], ["H", 0.1906, 0.2642, 0.8788], ["H", 0.5608, 0.1684, 0.9208], ["H", 0.0005, 0.0877, 0.9082], ["H", 0.2503, 0.8913, 0.8424]]}, "definitions": "The barrier for holes is the channel's valence edge less the insulator's, and that for electrons is the insulator's conduction edge less the channel's. By our own rule, the glass's valence edge passes over one filled level for every 20 anions, which in oxides usually puts it 0.2 to 0.7 eV under the highest, and with nitrogen can put it further. Its conduction edge passes over up to as many empty levels that are spread over fewer than ten atoms.", "run_times": ["r²SCAN and HSE06 on the channel in our DFT code, 2 runs (3 to 12 atoms): 24 to 45 s each on 16 vCPUs (AMD EPYC, Intel Xeon).", "melt, quench and vibrations of the glass with PET-MAD, 6 runs (105 atoms): 1,977 to 2,139 s each on 4 vCPUs (AMD EPYC).", "r²SCAN relaxation of the glass in our DFT code, 6 runs (105 atoms): 121 to 1,697 s each on 16 vCPUs (AMD EPYC).", "levels of the glass in our DFT code, once with HSE06 and twice with dielectric-dependent PBE0, 6 runs (105 atoms): 342 to 593 s each on 16 vCPUs (AMD EPYC, Intel Xeon).", "melt and quench of the film with PET-MAD, 16 runs (137 atoms): 2,317 to 4,117 s each on 4 vCPUs (AMD EPYC).", "relaxation of the sheet on the film with PET-MAD and D3, 16 runs (173 atoms): 213 to 679 s each on 4 vCPUs (AMD EPYC, Intel Xeon).", "r²SCAN+rVV10 relaxation of the stack in our DFT code, 16 runs (173 atoms): 102 to 231 s each on 16 vCPUs (AMD EPYC, Intel Xeon)."]}